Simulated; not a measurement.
{"material": "CaSi on O-terminated diamond(111)", "family": "contacts to diamond", "design": {"semiconductor": "diamond", "face": "(111)", "contact": "CaSi", "termination": "O"}, "name": "CaSi on O-terminated diamond(111)", "semiconductor": "diamond", "semiconductor_face": "(111)", "contact": "CaSi", "contact_structure": "CrB type", "contact_space_group": "Cmcm", "spin": "none, so any magnetic order is left out", "terminating_element": "O", "segregated_element": null, "method": "Periodic cells of alternating semiconductor and contact, each with two interfaces and its own orientation of the contact, which takes the strain. The learned potential PET-MAD chose each cell's endings and arrangement. Our DFT code then relaxed all but the semiconductor's middle in r²SCAN (PAW, 480 eV). A barrier joins r²SCAN's Fermi level to the bulk's HSE06 band edges through the electrostatic potential in that middle, with spin–orbit coupling in the valence edge. It and the interface energy are means of the cell's two interfaces. The interface energy is against the bulk semiconductor and the strained contact, whose strain energy is the learned potential's, at the chemical potentials given, which are in the middle of any range that is left free, and against the pure element for any added atoms. That with no reservoir has each cell at the potentials that favour it least, of those that the two crystals allow. A relaxation has settled once its forces are under 0.12 eV/Å and the next step promises under 0.03 eV, or once they are under 0.35 eV/Å and two steps have gained under 0.03 eV.", "check_against_measurements": {"summary": "This method failed its comparison with measurements on such contacts. Against published hole barriers of 38 contacts on bare or terminated diamond, it was 0.62 eV off (root mean square), and 0.31 eV too high on average. The difference between two contacts or terminations was 0.66 eV off, which ties with the 0.67 eV of predicting none. Compounds and interface energies are unchecked. That comparison came before terminated faces were made to keep their order, and a rerun of most of those cases was no better. The calculated gap is 5.30 eV, against a measured 5.47 (as quoted by Baumann and Nemanich, Journal of Applied Physics 83, 2072, 1998). So these values are this method's, and aren't known to be a real contact's.", "properties": {}}, "notes": ["the interface energy includes the added atoms' binding, against their own gas or crystal, so it can be negative", "every interface is clean and at 0 K; the search lets the outer 3 to 4 Å of each crystal mix, which for a reactive metal can take up most or all of the contact, as that may be only 11 Å thick", "the search is short and can miss the lowest arrangement, and the barriers have no image lowering or band bending", "the k-mesh is shifted to leave out the zone's centre, so states at a band's very edge aren't sampled; a negative barrier means that the Fermi level lies in the band, and its size is rough", "VASP supplied the band edges' small steps from the k-mesh to the true extrema, and the spin–orbit shift", "each face has one terminating atom for each of its outer atoms, and the search favoured arrangements that keep that layer on it under the contact"], "electron_barrier_eV": 3.08, "hole_barrier_eV": 2.22, "hse06_band_gap_eV": 5.3, "interface_energy_J_per_m2": -5.95, "interface_energy_with_no_reservoir_J_per_m2": -5.95, "values_are": "means over the cells", "cells_without_a_result": 0, "barrier_standard_error_eV": 0.73, "barrier_standard_error_is": "from these cells' scatter", "chemical_potentials_against_the_elements_eV": {"C": 0.0, "Ca": -0.61, "Si": -0.61}, "cells": [{"contact_face": "(010)", "contact_strains_percent": [-3.2, -4.1], "area_angstrom2": 32.9, "formula": "C120Ca12O12Si12", "electron_barrier_eV": 2.34, "hole_barrier_eV": 2.95, "interface_energy_J_per_m2": -5.88, "k_mesh": [6, 4, 1], "largest_force_eV_per_angstrom": 0.288, "relaxation_settled": true, "thickest_mixed_layer_angstrom": 0.0, "contact_atoms": 24, "contact_atoms_over_3.6_angstrom_from_the_semiconductors": 16, "structure_from_the_learned_potential": {"lattice_angstrom": [[0.0, 4.361, 0.0], [-7.553, 0.0, 0.0], [0.605, 0.723, 38.735]], "species": ["Ca", "Ca", "Ca", "Ca", "Si", "Si", "O", "O", "O", "O", "O", "O", "C", "C", "C", "C", "C", "C", "C", "C", "C", "C", "C", "C", "C", "C", "C", "C", "C", "C", "C", "C", "C", "C", "C", "C", "C", "C", "C", "C", "C", "C", "C", "C", "C", "C", "C", "C", "C", "C", "C", "C", "C", "C", "C", "C", "C", "C", "C", "C", "C", "C", "C", "C", "C", "C", "C", "C", "C", "C", "C", "C", "C", "C", "C", "C", "C", "C", "C", "C", "C", "C", "C", "C", "C", "C", "C", "C", "C", "C", "C", "C", "C", "C", "C", "C", "C", "C", "C", "C", "C", "C", "C", "C", "C", "C", "C", "C", "C", "C", "C", "C", "C", "C", "C", "C", "C", "C", "C", "C", "C", "C", "C", "C", "C", "C", "C", "C", "C", "C", "C", "C", "O", "O", "O", "O", "O", "O", "Si", "Si", "Ca", "Ca", "Ca", "Ca", "Si", "Si", "Si", "Si", "Ca", "Ca", "Ca", "Ca", "Si", "Si", "Si", "Si"], "cartesian_positions_angstrom": [[-2.501, 1.092, -16.086], [-6.278, 1.078, -16.093], [-0.62, 3.262, -13.753], [-4.383, 3.279, -13.754], [-2.516, 1.36, -12.767], [-6.289, 0.812, -12.768], [-6.287, 2.236, -11.974], [-2.515, 4.298, -11.969], [-1.277, 2.134, -11.941], [-3.752, 2.139, -11.94], [-7.526, 0.046, -11.942], [-5.054, 0.046, -11.94], [-6.29, 2.192, -10.524], [-1.259, 2.17, -10.52], [-3.773, 2.174, -10.52], [-5.035, 0.005, -10.52], [-2.514, 4.344, -10.52], [0.003, 0.002, -10.521], [-5.034, 2.908, -10.029], [0.004, 2.905, -10.031], [-2.515, 2.899, -10.01], [-1.255, 0.72, -10.01], [-3.773, 0.721, -10.014], [-6.294, 0.728, -10.001], [-5.03, 2.908, -8.476], [-0.001, 2.908, -8.476], [-2.515, 2.902, -8.464], [-6.293, 0.729, -8.465], [-1.258, 0.724, -8.469], [-3.777, 0.724, -8.471], [-5.034, 1.456, -7.957], [-6.292, 3.629, -7.961], [-7.552, 1.456, -7.956], [-1.256, 3.633, -7.955], [-3.774, 3.634, -7.955], [-2.517, 1.446, -7.954], [-5.033, 1.456, -6.418], [-1.262, 3.63, -6.417], [-7.556, 1.453, -6.416], [-6.294, 3.63, -6.418], [-3.778, 3.634, -6.416], [-2.52, 1.452, -6.414], [-2.519, 4.358, -5.902], [-5.037, 0.001, -5.907], [-0.001, 4.357, -5.908], [-6.295, 2.177, -5.905], [-3.776, 2.182, -5.903], [-1.26, 2.178, -5.901], [-2.519, -0.001, -4.362], [-3.774, 2.179, -4.365], [-7.555, -0.003, -4.367], [-6.297, 2.175, -4.365], [-5.039, -0.004, -4.365], [-1.26, 2.178, -4.363], [-3.779, 0.725, -3.852], [-5.037, 2.901, -3.853], [-1.258, 0.725, -3.851], [-2.516, 2.906, -3.849], [-6.296, 0.722, -3.85], [-7.554, 2.905, -3.852], [-3.777, 0.727, -2.313], [-5.036, 2.907, -2.313], [-1.259, 0.727, -2.313], [-2.518, 2.907, -2.313], [-6.294, 0.727, -2.313], [-7.553, 2.907, -2.313], [-2.518, 1.454, -1.799], [-3.777, 3.634, -1.799], [0.0, 1.454, -1.799], [-1.259, 3.634, -1.799], [-5.036, 1.454, -1.799], [-6.294, 3.634, -1.799], [-2.518, 1.454, -0.257], [-3.777, 3.634, -0.257], [0.0, 1.454, -0.257], [-1.259, 3.634, -0.257], [-5.036, 1.454, -0.257], [-6.294, 3.634, -0.257], [-1.259, 2.18, 0.257], [-2.518, 4.361, 0.257], [-6.294, 2.18, 0.257], [0.0, 4.361, 0.257], [-3.777, 2.18, 0.257], [-5.036, 4.361, 0.257], [-1.259, 2.18, 1.799], [-2.518, 4.361, 1.799], [-6.294, 2.18, 1.799], [0.0, 4.361, 1.799], [-3.777, 2.18, 1.799], [-5.036, 4.361, 1.799], [0.0, 2.907, 2.313], [-1.259, 0.727, 2.313], [-5.036, 2.907, 2.313], [-6.294, 0.727, 2.313], [-2.518, 2.907, 2.313], [-3.777, 0.727, 2.313], [0.0, 2.906, 3.85], [-1.26, 0.729, 3.851], [-5.035, 2.905, 3.85], [-6.295, 0.724, 3.851], [-2.519, 2.909, 3.85], [-3.778, 0.727, 3.85], [-3.778, 3.635, 4.361], [-6.293, 3.631, 4.365], [-1.259, 3.634, 4.36], [-2.519, 1.456, 4.362], [-5.038, 1.453, 4.363], [0.001, 1.453, 4.364], [-3.776, 3.635, 5.9], [-6.297, 3.628, 5.906], [-1.263, 3.631, 5.901], [-2.521, 1.455, 5.902], [-5.037, 1.45, 5.903], [-0.003, 1.452, 5.908], [-2.518, 0.004, 6.414], [-3.78, 2.181, 6.413], [-5.037, 4.358, 6.412], [-7.556, 4.354, 6.413], [-1.263, 2.179, 6.423], [-6.293, 2.175, 6.423], [-0.0, 4.35, 7.945], [-2.52, 0.007, 7.954], [-5.036, 0.004, 7.951], [-3.776, 2.184, 7.953], [-6.292, 2.178, 7.976], [-1.263, 2.177, 7.977], [-3.778, 0.742, 8.458], [-6.296, 0.719, 8.459], [-2.523, 2.918, 8.464], [-1.256, 0.718, 8.461], [-5.029, 2.916, 8.464], [-7.554, 2.888, 8.469], [-6.312, 0.676, 9.885], [-2.537, 2.949, 9.89], [-1.234, 0.68, 9.886], [-5.013, 2.949, 9.89], [-3.773, 0.789, 9.896], [-7.551, 2.836, 9.914], [-7.551, 4.265, 10.701], [-3.775, 3.729, 10.711], [-5.647, 1.802, 11.717], [-1.901, 1.803, 11.716], [-7.554, 3.998, 14.138], [-3.777, 3.977, 14.153], [-5.669, 1.806, 14.892], [-1.89, 1.806, 14.892], [-3.779, 1.809, 16.395], [-7.556, 1.808, 16.394], [-5.668, 3.988, 17.182], [-1.89, 3.988, 17.182], [-3.783, 1.807, 19.588], [-7.56, 1.807, 19.587], [-5.673, 3.988, 20.364], [-1.897, 3.985, 20.363], [-3.784, 3.989, 21.858], [-7.562, 3.988, 21.859]]}, "structure_relaxed_in_r2scan": {"lattice_angstrom": [[0.0, 4.361, 0.0], [-7.553, 0.0, 0.0], [0.626, 0.731, 38.738]], "species": ["Ca", "Ca", "Ca", "Ca", "Si", "Si", "O", "O", "O", "O", "O", "O", "C", "C", "C", "C", "C", "C", "C", "C", "C", "C", "C", "C", "C", "C", "C", "C", "C", "C", "C", "C", "C", "C", "C", "C", "C", "C", "C", "C", "C", "C", "C", "C", "C", "C", "C", "C", "C", "C", "C", "C", "C", "C", "C", "C", "C", "C", "C", "C", "C", "C", "C", "C", "C", "C", "C", "C", "C", "C", "C", "C", "C", "C", "C", "C", "C", "C", "C", "C", "C", "C", "C", "C", "C", "C", "C", "C", "C", "C", "C", "C", "C", "C", "C", "C", "C", "C", "C", "C", "C", "C", "C", "C", "C", "C", "C", "C", "C", "C", "C", "C", "C", "C", "C", "C", "C", "C", "C", "C", "C", "C", "C", "C", "C", "C", "C", "C", "C", "C", "C", "C", "O", "O", "O", "O", "O", "O", "Si", "Si", "Ca", "Ca", "Ca", "Ca", "Si", "Si", "Si", "Si", "Ca", "Ca", "Ca", "Ca", "Si", "Si", "Si", "Si"], "cartesian_positions_angstrom": [[-2.518, 1.123, -16.003], [-6.294, 1.054, -16.01], [-0.626, 3.269, -13.744], [-4.408, 3.273, -13.744], [-2.52, 1.365, -12.806], [-6.296, 0.822, -12.818], [-6.296, 2.235, -11.964], [-2.521, 4.31, -11.952], [-1.285, 2.146, -11.932], [-3.756, 2.145, -11.932], [-7.528, 0.054, -11.931], [-5.065, 0.052, -11.93], [-6.3, 2.188, -10.545], [-1.269, 2.175, -10.533], [-3.773, 2.172, -10.533], [-5.046, 0.004, -10.53], [-2.522, 4.353, -10.539], [0.005, 0.009, -10.53], [-5.038, 2.906, -10.037], [-0.006, 2.911, -10.037], [-2.522, 2.91, -10.017], [-1.263, 0.722, -10.021], [-3.782, 0.72, -10.017], [-6.295, 0.736, -10.011], [-5.032, 2.908, -8.485], [-0.007, 2.909, -8.486], [-2.518, 2.903, -8.478], [-6.297, 0.726, -8.476], [-1.256, 0.726, -8.481], [-3.781, 0.728, -8.477], [-5.04, 1.456, -7.968], [-6.296, 3.629, -7.973], [-7.553, 1.457, -7.967], [-1.263, 3.636, -7.965], [-3.775, 3.635, -7.966], [-2.517, 1.449, -7.966], [-5.032, 1.45, -6.426], [-1.253, 3.63, -6.424], [-7.549, 1.457, -6.426], [-6.295, 3.633, -6.43], [-3.772, 3.635, -6.425], [-2.518, 1.454, -6.425], [-2.512, 4.361, -5.912], [-5.035, -0.004, -5.914], [0.003, 4.363, -5.913], [-6.288, 2.181, -5.912], [-3.776, 2.181, -5.91], [-1.257, 2.177, -5.91], [-2.514, -0.001, -4.369], [-3.775, 2.182, -4.368], [-7.546, 0.0, -4.371], [-6.29, 2.182, -4.37], [-5.031, 0.003, -4.372], [-1.254, 2.179, -4.368], [-3.772, 0.729, -3.855], [-5.033, 2.911, -3.855], [-1.253, 0.725, -3.855], [-2.514, 2.906, -3.855], [-6.289, 0.728, -3.854], [-7.549, 2.908, -3.855], [-3.777, 0.727, -2.313], [-5.036, 2.907, -2.313], [-1.259, 0.727, -2.313], [-2.518, 2.907, -2.313], [-6.294, 0.727, -2.313], [-7.553, 2.907, -2.313], [-2.518, 1.454, -1.799], [-3.777, 3.634, -1.799], [0.0, 1.454, -1.799], [-1.259, 3.634, -1.799], [-5.036, 1.454, -1.799], [-6.294, 3.634, -1.799], [-2.518, 1.454, -0.257], [-3.777, 3.634, -0.257], [0.0, 1.454, -0.257], [-1.259, 3.634, -0.257], [-5.036, 1.454, -0.257], [-6.294, 3.634, -0.257], [-1.259, 2.18, 0.257], [-2.518, 4.361, 0.257], [-6.294, 2.18, 0.257], [0.0, 4.361, 0.257], [-3.777, 2.18, 0.257], [-5.036, 4.361, 0.257], [-1.259, 2.18, 1.799], [-2.518, 4.361, 1.799], [-6.294, 2.18, 1.799], [0.0, 4.361, 1.799], [-3.777, 2.18, 1.799], [-5.036, 4.361, 1.799], [0.0, 2.907, 2.313], [-1.259, 0.727, 2.313], [-5.036, 2.907, 2.313], [-6.294, 0.727, 2.313], [-2.518, 2.907, 2.313], [-3.777, 0.727, 2.313], [-0.001, 2.904, 3.855], [-1.261, 0.726, 3.856], [-5.034, 2.907, 3.854], [-6.295, 0.723, 3.856], [-2.518, 2.908, 3.853], [-3.78, 0.727, 3.852], [-3.776, 3.635, 4.366], [-6.295, 3.629, 4.368], [-1.259, 3.632, 4.366], [-2.521, 1.454, 4.366], [-5.037, 1.453, 4.368], [0.0, 1.451, 4.368], [-3.776, 3.631, 5.906], [-6.291, 3.625, 5.91], [-1.264, 3.626, 5.908], [-2.519, 1.451, 5.907], [-5.039, 1.449, 5.909], [-0.002, 1.444, 5.912], [-2.519, -0.0, 6.422], [-3.78, 2.177, 6.42], [-5.034, 4.358, 6.422], [-7.554, 4.346, 6.419], [-1.261, 2.173, 6.431], [-6.297, 2.172, 6.431], [-0.0, 4.346, 7.954], [-2.52, 0.002, 7.962], [-5.039, 0.002, 7.962], [-3.777, 2.174, 7.959], [-6.294, 2.177, 7.983], [-1.262, 2.176, 7.983], [-3.779, 0.731, 8.482], [-6.304, 0.717, 8.477], [-2.527, 2.912, 8.478], [-1.253, 0.715, 8.475], [-5.029, 2.91, 8.477], [-7.555, 2.893, 8.494], [-6.318, 0.674, 9.878], [-2.537, 2.939, 9.877], [-1.233, 0.675, 9.877], [-5.012, 2.94, 9.876], [-3.774, 0.772, 9.899], [-7.553, 2.853, 9.914], [-7.553, 4.267, 10.764], [-3.775, 3.717, 10.752], [-5.67, 1.819, 11.693], [-1.886, 1.814, 11.694], [-7.555, 4.033, 13.955], [-3.778, 3.964, 13.947], [-5.667, 1.819, 14.841], [-1.89, 1.818, 14.841], [-3.779, 1.806, 16.323], [-7.556, 1.833, 16.325], [-5.667, 4.0, 17.132], [-1.891, 3.999, 17.132], [-3.78, 1.82, 19.555], [-7.557, 1.819, 19.555], [-5.668, 3.986, 20.361], [-1.892, 4.013, 20.364], [-3.781, 4.0, 21.846], [-7.556, 3.999, 21.846]]}}, {"contact_face": "(021)", "contact_strains_percent": [-4.1, -4.9], "area_angstrom2": 27.4, "formula": "C110Ca8O10Si8", "electron_barrier_eV": 3.81, "hole_barrier_eV": 1.49, "interface_energy_J_per_m2": -6.01, "k_mesh": [6, 4, 1], "largest_force_eV_per_angstrom": 0.213, "relaxation_settled": true, "thickest_mixed_layer_angstrom": 0.0, "contact_atoms": 16, "contact_atoms_over_3.6_angstrom_from_the_semiconductors": 10, "structure_from_the_learned_potential": {"lattice_angstrom": [[0.0, 4.361, 0.0], [-6.294, -2.18, 0.0], [0.02, 1.782, 36.992]], "species": ["Si", "Si", "Ca", "Ca", "Si", "O", "O", "O", "O", "O", "C", "C", "C", "C", "C", "C", "C", "C", "C", "C", "C", "C", "C", "C", "C", "C", "C", "C", "C", "C", "C", "C", "C", "C", "C", "C", "C", "C", "C", "C", "C", "C", "C", "C", "C", "C", "C", "C", "C", "C", "C", "C", "C", "C", "C", "C", "C", "C", "C", "C", "C", "C", "C", "C", "C", "C", "C", "C", "C", "C", "C", "C", "C", "C", "C", "C", "C", "C", "C", "C", "C", "C", "C", "C", "C", "C", "C", "C", "C", "C", "C", "C", "C", "C", "C", "C", "C", "C", "C", "C", "C", "C", "C", "C", "C", "C", "C", "C", "C", "C", "C", "C", "C", "C", "C", "C", "C", "C", "C", "C", "O", "O", "O", "O", "O", "Si", "Ca", "Ca", "Si", "Si", "Ca", "Ca", "Si", "Si", "Ca", "Ca"], "cartesian_positions_angstrom": [[-2.137, 3.111, -15.69], [-6.139, 0.893, -14.918], [-4.319, -1.203, -13.564], [-1.841, 0.936, -13.557], [-6.271, 0.821, -12.646], [-6.288, -2.087, -11.956], [-3.741, 2.112, -11.94], [-2.554, -0.052, -11.942], [-1.221, 2.236, -11.923], [-5.057, 0.032, -11.915], [-2.536, -0.024, -10.586], [-3.76, 2.155, -10.586], [0.002, 0.032, -10.504], [-1.259, 2.19, -10.501], [-5.031, 0.006, -10.498], [-1.267, 0.728, -10.026], [-5.024, -1.453, -10.021], [-2.521, 2.9, -10.019], [-3.774, 0.718, -10.014], [0.004, 2.92, -9.99], [-1.259, 0.728, -8.479], [-2.518, 2.904, -8.482], [-5.028, -1.452, -8.477], [-3.773, 0.725, -8.478], [0.002, 2.915, -8.464], [0.005, 1.454, -7.962], [-2.516, 1.452, -7.959], [-1.26, 3.636, -7.957], [-5.03, 1.457, -7.957], [-3.773, -0.726, -7.961], [-1.258, 3.634, -6.418], [-2.518, 1.452, -6.419], [-3.776, -0.729, -6.42], [-0.002, 1.454, -6.421], [-5.033, 1.455, -6.42], [-1.26, 2.182, -5.904], [-3.776, 2.179, -5.904], [-5.034, 0.0, -5.906], [-2.516, -0.002, -5.907], [0.002, -0.0, -5.907], [-1.256, 2.181, -4.366], [-3.772, 2.182, -4.365], [-5.035, -0.003, -4.365], [-2.517, -0.0, -4.367], [-0.001, 0.0, -4.365], [-5.034, -1.456, -3.852], [-2.514, 2.907, -3.85], [-3.776, 0.727, -3.854], [0.002, 2.906, -3.851], [-1.26, 0.729, -3.85], [-5.036, -1.454, -2.313], [-2.518, 2.907, -2.313], [-3.777, 0.727, -2.313], [0.0, 2.907, -2.313], [-1.259, 0.727, -2.313], [-3.777, -0.727, -1.799], [-1.259, 3.634, -1.799], [-2.518, 1.454, -1.799], [-5.036, 1.454, -1.799], [0.0, 1.454, -1.799], [-3.777, -0.727, -0.257], [-1.259, 3.634, -0.257], [-2.518, 1.454, -0.257], [-5.036, 1.454, -0.257], [0.0, 1.454, -0.257], [-2.518, 0.0, 0.257], [0.0, 4.361, 0.257], [-1.259, 2.18, 0.257], [-3.777, 2.18, 0.257], [-5.036, 0.0, 0.257], [-2.518, 0.0, 1.799], [0.0, 4.361, 1.799], [-1.259, 2.18, 1.799], [-3.777, 2.18, 1.799], [-5.036, 0.0, 1.799], [-1.259, 0.727, 2.313], [-5.036, -1.454, 2.313], [0.0, 2.907, 2.313], [-2.518, 2.907, 2.313], [-3.777, 0.727, 2.313], [-1.26, 0.732, 3.852], [-5.036, -1.456, 3.85], [-0.002, 2.907, 3.85], [-2.519, 2.912, 3.851], [-3.779, 0.728, 3.85], [0.003, 1.453, 4.363], [-5.038, 1.452, 4.362], [-1.258, 3.638, 4.364], [-3.779, -0.726, 4.362], [-2.521, 1.458, 4.361], [-6.293, -0.725, 5.904], [-5.041, 1.458, 5.903], [-1.262, 3.631, 5.906], [-3.775, -0.726, 5.903], [-2.518, 1.457, 5.902], [-5.032, 0.002, 6.412], [-1.258, 2.177, 6.418], [-3.778, 2.18, 6.414], [-6.3, 2.183, 6.416], [-2.517, 0.004, 6.416], [-5.035, -0.004, 7.951], [-3.779, 2.18, 7.954], [-1.265, 2.179, 7.954], [-6.298, 2.184, 7.956], [-2.524, -0.003, 7.954], [-6.295, 0.721, 8.456], [-2.523, 2.908, 8.473], [-5.033, -1.455, 8.475], [-3.777, 0.728, 8.472], [-1.27, 0.725, 8.468], [-6.296, 0.717, 9.985], [-2.526, 2.911, 10.011], [-3.779, 0.73, 10.011], [-5.03, -1.457, 10.023], [-1.27, 0.726, 10.013], [-1.266, 3.628, 10.487], [-5.034, 1.445, 10.496], [-6.297, -0.759, 10.496], [-3.762, -0.705, 10.581], [-2.537, 1.472, 10.578], [-1.237, 3.596, 11.906], [-5.074, 1.403, 11.917], [-3.753, -0.667, 11.936], [-2.559, 1.517, 11.934], [-6.295, -0.826, 11.952], [-6.313, 0.63, 12.635], [-4.431, 2.69, 13.55], [-1.952, 0.481, 13.555], [-0.14, 2.742, 14.907], [-4.14, 0.518, 15.681], [-2.488, 2.703, 16.842], [-5.921, -1.65, 16.919], [-4.276, 0.53, 18.118], [-1.982, 0.522, 18.867], [-0.336, 2.702, 20.071], [-3.77, 2.71, 20.151]]}, "structure_relaxed_in_r2scan": {"lattice_angstrom": [[0.0, 4.361, 0.0], [-6.294, -2.18, 0.0], [0.078, 1.837, 37.045]], "species": ["Si", "Si", "Ca", "Ca", "Si", "O", "O", "O", "O", "O", "C", "C", "C", "C", "C", "C", "C", "C", "C", "C", "C", "C", "C", "C", "C", "C", "C", "C", "C", "C", "C", "C", "C", "C", "C", "C", "C", "C", "C", "C", "C", "C", "C", "C", "C", "C", "C", "C", "C", "C", "C", "C", "C", "C", "C", "C", "C", "C", "C", "C", "C", "C", "C", "C", "C", "C", "C", "C", "C", "C", "C", "C", "C", "C", "C", "C", "C", "C", "C", "C", "C", "C", "C", "C", "C", "C", "C", "C", "C", "C", "C", "C", "C", "C", "C", "C", "C", "C", "C", "C", "C", "C", "C", "C", "C", "C", "C", "C", "C", "C", "C", "C", "C", "C", "C", "C", "C", "C", "C", "C", "O", "O", "O", "O", "O", "Si", "Ca", "Ca", "Si", "Si", "Ca", "Ca", "Si", "Si", "Ca", "Ca"], "cartesian_positions_angstrom": [[-2.136, 3.102, -15.734], [-6.138, 0.902, -14.922], [-4.287, -1.19, -13.542], [-1.854, 0.934, -13.551], [-6.273, 0.817, -12.659], [-6.289, -2.094, -11.963], [-3.748, 2.113, -11.934], [-2.556, -0.051, -11.942], [-1.219, 2.229, -11.928], [-5.066, 0.029, -11.919], [-2.532, -0.023, -10.585], [-3.759, 2.156, -10.582], [0.003, 0.029, -10.514], [-1.255, 2.191, -10.504], [-5.029, 0.006, -10.5], [-1.263, 0.73, -10.034], [-5.025, -1.452, -10.025], [-2.516, 2.9, -10.022], [-3.774, 0.718, -10.017], [0.006, 2.92, -9.999], [-1.256, 0.731, -8.482], [-2.518, 2.907, -8.482], [-5.026, -1.451, -8.479], [-3.771, 0.724, -8.48], [0.004, 2.916, -8.469], [0.008, 1.457, -7.967], [-2.515, 1.454, -7.968], [-1.259, 3.638, -7.961], [-5.026, 1.458, -7.963], [-3.772, -0.726, -7.965], [-1.259, 3.635, -6.42], [-2.517, 1.452, -6.426], [-3.773, -0.726, -6.426], [0.003, 1.454, -6.426], [-5.036, 1.457, -6.422], [-1.257, 2.179, -5.91], [-3.774, 2.182, -5.91], [-5.032, 0.0, -5.91], [-2.516, 0.0, -5.908], [-0.0, 0.004, -5.91], [-1.255, 2.179, -4.368], [-3.774, 2.18, -4.368], [-5.031, 0.003, -4.368], [-2.516, 0.002, -4.37], [-0.0, 0.001, -4.37], [-5.034, -1.452, -3.856], [-2.514, 2.909, -3.855], [-3.772, 0.728, -3.852], [0.004, 2.908, -3.854], [-1.259, 0.725, -3.851], [-5.036, -1.454, -2.313], [-2.518, 2.907, -2.313], [-3.777, 0.727, -2.313], [0.0, 2.907, -2.313], [-1.259, 0.727, -2.313], [-3.777, -0.727, -1.799], [-1.259, 3.634, -1.799], [-2.518, 1.454, -1.799], [-5.036, 1.454, -1.799], [0.0, 1.454, -1.799], [-3.777, -0.727, -0.257], [-1.259, 3.634, -0.257], [-2.518, 1.454, -0.257], [-5.036, 1.454, -0.257], [0.0, 1.454, -0.257], [-2.518, 0.0, 0.257], [0.0, 4.361, 0.257], [-1.259, 2.18, 0.257], [-3.777, 2.18, 0.257], [-5.036, 0.0, 0.257], [-2.518, 0.0, 1.799], [0.0, 4.361, 1.799], [-1.259, 2.18, 1.799], [-3.777, 2.18, 1.799], [-5.036, 0.0, 1.799], [-1.259, 0.727, 2.313], [-5.036, -1.454, 2.313], [0.0, 2.907, 2.313], [-2.518, 2.907, 2.313], [-3.777, 0.727, 2.313], [-1.261, 0.726, 3.852], [-5.036, -1.451, 3.854], [-0.0, 2.908, 3.854], [-2.522, 2.906, 3.854], [-3.779, 0.728, 3.851], [-0.003, 1.454, 4.368], [-5.036, 1.456, 4.37], [-1.261, 3.633, 4.368], [-3.777, -0.724, 4.369], [-2.519, 1.452, 4.369], [-6.298, -0.729, 5.909], [-5.037, 1.451, 5.911], [-1.259, 3.634, 5.911], [-3.78, -0.729, 5.909], [-2.521, 1.45, 5.911], [-5.037, -0.004, 6.422], [-1.263, 2.179, 6.424], [-3.779, 2.18, 6.425], [-6.293, 2.18, 6.425], [-2.52, -0.004, 6.423], [-5.04, -0.006, 7.96], [-3.782, 2.178, 7.965], [-1.269, 2.178, 7.962], [-6.299, 2.174, 7.966], [-2.524, -0.002, 7.963], [-6.3, 0.715, 8.468], [-2.527, 2.908, 8.478], [-5.037, -1.458, 8.482], [-3.782, 0.724, 8.479], [-1.266, 0.724, 8.477], [-6.301, 0.713, 9.997], [-2.523, 2.913, 10.015], [-3.782, 0.733, 10.021], [-5.034, -1.46, 10.032], [-1.267, 0.727, 10.023], [-1.267, 3.629, 10.496], [-5.042, 1.442, 10.506], [-6.296, -0.756, 10.514], [-3.765, -0.706, 10.583], [-2.538, 1.475, 10.578], [-1.226, 3.608, 11.915], [-5.072, 1.401, 11.93], [-3.74, -0.669, 11.941], [-2.547, 1.514, 11.93], [-6.297, -0.816, 11.964], [-6.318, 0.636, 12.655], [-4.444, 2.702, 13.548], [-2.013, 0.459, 13.54], [-0.162, 2.731, 14.914], [-4.165, 0.531, 15.728], [-2.506, 2.732, 16.847], [-5.927, -1.641, 16.909], [-4.255, 0.546, 18.157], [-1.971, 0.564, 18.88], [-0.3, 2.75, 20.127], [-3.719, 2.739, 20.19]]}}], "run_times": ["structure search with the learned potential PET-MAD, 3 runs (136 to 202 atoms): 669 to 997 s each on 16 vCPUs (Intel Xeon).", "r²SCAN relaxation in our DFT code, 2 runs (136 to 156 atoms): 110 to 223 s each on 16 vCPUs (AMD EPYC).", "r²SCAN single point in our DFT code, 2 runs (136 to 156 atoms): 192 to 243 s each on 16 vCPUs (AMD EPYC, Intel Xeon)."]}